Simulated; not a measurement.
{"formula": "ZnSe3O9", "space_group": "Cc", "property": "refractive index and optical absorption", "method": {"name": "r²SCAN by independent particles, moved to HSE06's gap, without excitons, local fields, phonons or spin–orbit coupling", "program": "dft", "known_error": "In our tests on 54 crystals with direct gaps over 1.2 eV, it missed the refractive index measured below the gap by 3% on average, while Abbe numbers were about a quarter too high, and absorption near the edge was often only half the measured."}, "notes": ["Local fields, which are strong in a molecule or a molecular ion, would lower the index most along its bonds, and can halve the birefringence.", "The remaining notes are on the crystal's structure and ground state.", "The gap in r²SCAN is typically 20 to 30% too narrow, by our tests."], "caution": "Some of these results are doubtful; see the notes after them.", "values": {"refractive_index_at_long_wavelengths": 1.8, "electronic_permittivity": 3.23, "refractive_index_at_589_nm": 1.84, "refractive_index_at_589_nm_by_polarisation": {"nearly perpendicular to the bc plane": 1.76, "along b": 1.87, "at 6° from c": 1.88}, "birefringence_at_long_wavelengths": 0.108, "birefringence_at_589_nm": 0.119, "abbe_number": 30, "onset_of_direct_absorption_at_1_per_μm_eV": 4.98, "onset_above_band_gap_eV": 0.13, "onset_of_direct_absorption_at_10_per_μm_eV": 5.06, "direct_absorption_at_589_nm_per_μm": 0, "efficiency_of_an_ideal_solar_cell_0.5_μm_thick_by_direct_absorption_percent": 0.0}, "structure": {"cell": {"a": 11.8, "b": 7.427, "c": 11.169, "beta": 125.86}, "sites": [["Zn", "4a", 0, 0.131, 0], ["Se", "4a", 0.1112, 0.1431, 0.8035], ["Se", "4a", 0.2026, 0.5134, 0.192], ["Se", "4a", 0.3049, 0.1736, 0.5891], ["O", "4a", -0.0058, 0.2165, 0.8272], ["O", "4a", 0.0272, -0.0055, 0.6709], ["O", "4a", 0.0686, 0.3637, 0.656], ["O", "4a", 0.1666, 0.3058, 0.1427], ["O", "4a", 0.1628, 0.0482, 0.5028], ["O", "4a", 0.2377, 0.4025, 0.569], ["O", "4a", 0.3356, 0.5486, 0.3611], ["O", "4a", 0.414, 0.1352, 0.7611], ["O", "4a", 0.3571, 0.1894, 0.4832]], "relaxed_in": "r²SCAN", "starting_structure": "a calculated one from the Alexandria database"}, "ground_state": {"method": "r²SCAN", "program": "dft", "energy_above_hull_meV_per_atom": 70, "magnetic_order": "none"}, "notes_on_the_results": {"notes": ["Every transition is moved up by 1.18 eV, which makes the least direct gap 4.97 eV, as in HSE06. The band gap in HSE06 is 4.85 eV, and without phonons nothing is absorbed between the two.", "The transition across r²SCAN's least direct gap, at Γ, is weak: its Kane energy 2|p|²/m is 0.04 eV, as a mean over polarisations. The first transition at that point whose mean Kane energy is 1 eV or more lies 1.14 eV higher. But absorption is strong just above that gap, so the transition across the least direct gap doesn't describe the edge.", "The polarisations' onsets lie close together: their spread, from where one reaches 1 per μm to where all do, is 0.02 eV.", "Up to 12 eV, the mean ε₂, smoothed by 0.1 eV, has peaks of 1.9 at 5.2 eV, 3.5 at 6.8 eV and 3.0 at 8.2 eV.", "The onsets share the error of HSE06's gap. In our tests on crystals other than halides to which it gave 4 to 6 eV, HSE06 missed 14 measured band gaps by 0.4 eV on average, nearly always too narrow, and 28 edges of absorption by as much, either way.", "The remaining notes are on the crystal's structure and ground state.", "The crystal's relaxation moved far from the starting structure."]}, "run_times": {"this_property": ["HSE06 single point with band energies (26 atoms, 15 k-points, bands at 7 k-points): 35 s on 16 vCPUs (AMD EPYC).", "r²SCAN single point with independent-particle optics (26 atoms, 48 k-points, 197 bands, k·p interpolation between the k-points): 2.0 min on 4 vCPUs (AMD EPYC).", "r²SCAN single point with independent-particle optics (26 atoms, 48 k-points, 1 k-point for the optics, 47 empty bands): 60 s on 4 vCPUs (AMD EPYC).", "Together these used 22 vCPU-minutes."]}}